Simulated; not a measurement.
{"formula": "Ag3MgF6", "space_group": "P2_1/c", "property": "electric field gradients and quadrupole couplings", "method": {"name": "r²SCAN", "program": "dft", "known_error": "In our tests on 74 crystals, none a known magnet or with a U, 83 quadrupole couplings lay typically 10% from the measured ones, but small ones can be far off, and in four salts with nearly degenerate d orbitals Fe's Mössbauer splittings were mostly 1.6 to 3 times too large."}, "notes": ["The gradients are for atoms at rest. Vzz is the tensor's principal value of largest size. A coupling is the size of eQVzz/h, for the isotope's tabulated quadrupole moment Q (Stone, IAEA, INDC(NDS)-0833, 2021). A site's number counts its element's sites in the structure's order.", "The gradients are those of the magnetic state, whose order, uneven filling of the orbitals or slight distortion can give a site a gradient or an asymmetry that the structure's symmetry forbids. Where it makes a site's atoms differ, the largest is given. An NQR line leaves out the hyperfine field of that order, which would split it.", "The remaining notes are on the crystal's structure and ground state.", "r²SCAN can choose the wrong magnetic order, or give one to a crystal that really has none."], "caution": "The crystal's structure or ground state is in some doubt; see the notes after the results.", "values": {"sites": {"Ag1": {"Vzz_1e21_V_per_m2": -14.7, "asymmetry": 0.13}, "Ag2": {"Vzz_1e21_V_per_m2": 4.37, "asymmetry": 0.43}, "Mg": {"Vzz_1e21_V_per_m2": -1.07, "asymmetry": 0.04, "Vzz_axis": "towards a neighbouring F", "isotope": "25Mg", "quadrupole_coupling_size_MHz": 5.14, "highest_NQR_line_MHz": 1.54}, "F1": {"Vzz_1e21_V_per_m2": -2.85, "asymmetry": 0.69}, "F2": {"Vzz_1e21_V_per_m2": 9.04, "asymmetry": 0.33}, "F3": {"Vzz_1e21_V_per_m2": 7.63, "asymmetry": 0.35}}}, "structure": {"cell": {"a": 5.428, "b": 5.624, "c": 10.036, "beta": 119.5}, "sites": [["Ag", "2a", 0, 0, 0], ["Ag", "4e", 0.2674, 0.0531, 0.7569], ["Mg", "2d", 0.5, 0, 0.5], ["F", "4e", 0.1897, 0.0346, 0.2897], ["F", "4e", 0.2644, 0.697, 0.0611], ["F", "4e", 0.3717, 0.2076, 0.0625]], "relaxed_in": "r²SCAN", "starting_structure": "a calculated one from the Alexandria database"}, "ground_state": {"method": "r²SCAN", "program": "dft", "energy_above_hull_meV_per_atom": 28, "magnetic_order": "ferromagnetic", "kind_of_order_is_decided_in_this_method": false}, "notes_on_the_results": {"notes": ["Among the atoms of Mg, Vzz lies along 2 different directions.", "The remaining notes are on the crystal's structure and ground state.", "The magnetic order is undecided, since the lowest states are too close to rank with confidence.", "The gap depends on the order: in r²SCAN and on the same k-points, another state, with opposed spins and no net moment, has a gap that is 0.07 eV wider.", "Without a U, the gap in r²SCAN of a compound with moments on an open d shell can be several times too narrow."]}, "run_times": {"this_property": ["r²SCAN single point with electric field gradients (20 atoms, 160 k-points, spin-polarised): 37 s on 16 vCPUs (AMD EPYC)."]}}